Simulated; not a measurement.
{"material": "amorphous SnO₂", "defect": "Mo in place of Sn", "method": "These results are calculated by density functional theory, in the hybrid HSE06 unless a key names another functional. The film is modelled by 6 periodic cells, with no surface, which were chosen from 8 for a low energy and a wide gap. First the learned potential PET-MAD-S 1.6 quenched them from the melt at about 60 K/ps, with springs to keep hot anions from pairing. r²SCAN then aged each by keeping whichever of over 100 local disturbances lowered it, and r²SCAN+rVV10 relaxed it to zero stress. Plain r²SCAN then relaxed its atoms once more. Each site is a random Sn atom of a cell. The film only relaxes about the defect, and isn't melted or annealed with it, so an impurity that was there during growth may be bonded otherwise. Our plane-wave PAW DFT code relaxed each charge at fixed volume and spin, first in r²SCAN (500 eV) from distorted starts and from the neighbouring charges' structures, and then in HSE06 (450 eV) from the best of those, at the k-point (¼, ¼, ¼), with Γ too for the band edges. Spin–orbit coupling and zero-point motion are left out. Charged cells have Kumagai and Oba's correction, and vertical levels that of Gake et al., both in our own code, with the film's dielectric constants from perturbation theory in r²SCAN, at Γ in one to three of its cells.", "known_error": "In our tests, mostly on vacancies, H and main-group guests in oxides and nitrides, a site's thermodynamic level in HSE06 moved by 0.05 eV in VASP at the same structures (root mean square), by 0.2 in a cell four times as large, and by 0.2 with 60% more starts, which moved a mean of six sites by 0.1. Most hardly moved, and a few by 1 eV or more. Those starts moved HSE06's vertical levels by 0.4 eV, and formation energies in both HSE06 and r²SCAN by 0.2, apart from two sites in Si₃N₄. Where we compared them, HSE06's gaps of such cells lay from about 1.5 eV under measured ones (SiO₂ and AlN) to about 1 over (Nb₂O₅), so whether a level near an edge is in a real film's gap isn't settled.", "check_against_measurements": "In HSE06, eleven vertical levels in amorphous oxides were 0.9 eV from measured absorption, photoemission and detrapping energies (root mean square), which misses our bar of 0.6, though an absorption also has the attraction that these leave out. The error in a change was 1.2 eV, against 2.1 for predicting none. HSE06's thermodynamic levels in two silicate glasses failed against redox potentials in melts: under 80% of pairs were in order, and changes were worse than predicting none. A melt compensates each charge and these cells don't, and the errors follow the defect's charge, by about 1 eV for each unit.", "definitions": "A level is the Fermi level at which two relaxed charges are equal in energy, whatever barrier lies between them. A vertical level keeps the atoms of its first charge, and has no attraction between electron and hole. Each method's edges are its own highest filled and lowest empty levels of the same cell with nothing added. They can be tail states, and they and the film's own traps can lie on the miscoordinated atoms that a fast quench leaves. U is the level at which a charge gains an electron less that at which it loses one. It is given only at sites where every carrier is on or beside the defect, and the spin on the Mo changes in both steps with no bond between anions made or broken, so its mean needn't be the difference of the mean levels. A carrier counts as spread if under about half of it lies in a sphere of 15 atoms' volume. So small a cell can't hold a shallow, hydrogen-like state. A state with no unpaired electron is spin-restricted. Each method has its own state of each charge, which is the lowest that it found, except that one with a spread carrier has to be 0.7 eV lower to count, and one with a carrier trapped elsewhere 0.5 eV. Charges that weren't tried can be lower, as the film itself can trap further carriers. A bond is any contact within 0.45 Å of the covalent radii's sum that no third atom bridges at over 80°. Formation energies have the Fermi level at the method's own valence edge, and exchange atoms with bcc Mo and grey Sn. They leave out what the glass itself gained, where undoing the defect shows a gain. If the Mo held all the change, its formal valence would be the charge plus 4. An atom's spin or share is that in its Voronoi cell.", "charges_tried": ["+2", "+1", "0", "−1"], "site": "1 of 6", "place_angstrom": [0.79, 0.98, 5.91], "bonds_of_the_Sn_that_was_there_in_r2scan": "O at 1.95, O at 1.96, O at 2.01, O at 2.05, O at 2.20 Å", "the_host_cells_atoms_by_number_of_bonds_in_r2scan": {"O": {"2": 5, "3": 62, "4": 3}, "Sn": {"5": 4, "6": 29, "7": 2}}, "structure_before_relaxing_made_from_the_r2scan_host": {"lattice_angstrom": [[10.602, -0.053, 0.239], [-0.054, 11.12, -0.264], [0.242, -0.263, 10.924]], "positions_angstrom": {"O1": [1.65, 2.74, 5.68], "O2": [2.66, 5.49, 4.96], "O3": [7.41, 0.37, 5.89], "O4": [7.92, 1.94, 10.71], "O5": [7.89, 7.02, 9.37], "O6": [4.14, 10.23, 9.63], "O7": [2.91, 3.25, 3.35], "O8": [1.44, 6.96, 2.18], "O9": [3.65, 5.37, 1.95], "O10": [7.03, 9.07, 6.51], "O11": [3.47, 8.07, 3.47], "O12": [10.65, 2.33, 10.8], "O13": [3.92, 4.09, 7.29], "O14": [6.04, 5.16, 8.95], "O15": [4.78, 7.56, 8.81], "O16": [5.11, 10.48, 3.61], "O17": [9.92, 7.52, 5.98], "O18": [1.2, 3.6, 8.35], "O19": [5.1, 0.08, 7.73], "O20": [2.6, 2.43, 0.7], "O21": [1.76, 8.04, 5.67], "O22": [6.8, 9.24, 9.36], "O23": [4.66, 9.25, 1.39], "O24": [6.0, 4.23, 0.2], "O25": [6.29, 0.24, 0.86], "O26": [1.23, 9.69, 3.37], "O27": [10.28, 8.67, 0.26], "O28": [3.11, 0.75, 3.04], "O29": [4.24, 9.07, 6.22], "O30": [2.21, -0.26, 6.39], "O31": [0.73, 4.78, 10.64], "O32": [10.18, 0.69, 7.74], "O33": [8.98, 3.09, 8.54], "O34": [6.59, 1.6, 3.68], "O35": [6.72, 6.08, 1.84], "O36": [3.02, 1.63, 8.25], "O37": [5.17, 6.5, 6.67], "O38": [0.28, 1.32, 3.95], "O39": [4.67, 1.36, 5.63], "O40": [7.97, 6.03, 4.22], "O41": [9.54, 6.23, 1.57], "O42": [0.48, 0.4, 1.63], "O43": [7.64, 8.59, 0.93], "O44": [5.81, 3.66, 4.88], "O45": [5.17, 2.55, 1.91], "O46": [4.93, 7.05, 0.31], "O47": [6.6, 2.84, 7.31], "O48": [5.47, 1.95, 9.53], "O49": [8.61, 4.67, 10.46], "O50": [2.73, 6.84, 10.25], "O51": [7.82, 0.35, 8.64], "O52": [9.52, 8.58, 3.3], "O53": [3.47, 4.07, 9.98], "O54": [8.45, 3.22, 2.33], "O55": [2.49, 6.27, 7.48], "O56": [9.6, 10.63, 10.35], "O57": [7.67, 5.95, 6.82], "O58": [8.22, 11.07, 2.39], "O59": [10.66, 5.15, 7.08], "O60": [10.64, 6.65, 9.26], "O61": [1.75, 9.07, 8.59], "O62": [0.66, 3.79, 2.19], "O63": [6.53, 8.31, 3.24], "O64": [2.26, 9.52, 0.71], "O65": [1.62, 0.42, 9.66], "O66": [8.85, 3.56, 5.44], "O67": [9.93, 10.46, 5.32], "O68": [9.52, 8.97, 8.14], "O69": [0.2, 5.81, 4.02], "O70": [4.99, 6.31, 4.19], "Sn71": [1.95, 5.13, 3.09], "Sn72": [6.92, 5.88, 10.75], "Sn73": [9.34, 5.52, 5.63], "Sn74": [7.15, 1.9, 1.73], "Sn75": [8.64, 10.34, 6.86], "Sn76": [3.64, 7.3, 5.5], "Sn77": [6.51, 9.97, 2.09], "Sn78": [0.96, 10.14, 10.61], "Sn79": [3.13, 9.88, 2.65], "Sn80": [7.07, 3.28, 9.33], "Sn81": [10.19, 4.69, 9.04], "Sn82": [4.15, 3.81, 0.77], "Sn83": [4.93, 7.07, 2.36], "Sn84": [4.71, 2.22, 7.49], "Sn85": [6.59, 7.56, 7.84], "Sn86": [2.92, 10.64, 7.94], "Sn87": [4.02, 8.39, 10.51], "Sn88": [3.98, 5.65, 8.75], "Sn89": [5.54, 10.44, 5.61], "Sn90": [6.33, 5.49, 5.34], "Sn91": [4.56, 2.13, 3.8], "Sn92": [0.55, 7.86, 4.03], "Sn93": [9.67, 4.19, 1.18], "Sn94": [8.71, 8.8, 10.06], "Sn95": [9.99, 10.62, 3.24], "Sn96": [6.08, -0.03, 9.67], "Sn97": [1.54, 1.96, 2.46], "Sn98": [2.0, 2.49, 9.81], "Sn99": [9.46, 1.25, 9.55], "Sn100": [8.16, 7.27, 2.6], "Sn101": [7.34, 2.36, 5.42], "Sn102": [0.69, 6.99, 0.25], "Sn103": [2.0, 4.42, 6.6], "Sn104": [0.64, 7.77, 7.4], "Mo105": [0.79, 0.98, 5.91]}}, "gap_in_hse06_ev": 2.41, "gap_in_r2scan_ev": 1.31, "levels": [{"charges": "+2/+1", "above_valence_edge_in_hse06_ev": 2.62, "below_conduction_edge_in_hse06_ev": -0.2, "above_valence_edge_in_r2scan_ev": 1.9, "notes_on_hse06": ["Here it lies above the conduction edge, so charge +1 is at best metastable."]}, {"charges": "+1/0", "above_valence_edge_in_hse06_ev": null, "below_conduction_edge_in_hse06_ev": null, "notes_on_hse06": ["Here there is no value, as a carrier is spread over the cell at charge 0."]}, {"charges": "0/−1", "above_valence_edge_in_hse06_ev": null, "below_conduction_edge_in_hse06_ev": null, "notes_on_hse06": ["Here there is no value, as a carrier is spread over the cell at charge 0 and −1."]}], "vertical_levels": [{"from_charge": "+1", "to_charge": "+2", "above_valence_edge_in_hse06_ev": 1.43, "below_conduction_edge_in_hse06_ev": 0.99}], "states_in_hse06": [{"charge": "+2", "unpaired_electrons": 0, "lowest_of_the_charges_tried_at_fermi_levels": "throughout the gap", "formation_energy_in_r2scan_ev": -5.12, "correction_included_in_hse06_ev": 0.45, "bonds_of_the_added_Mo": "O at 1.72, O at 1.76, O at 1.78, O at 1.94, O at 2.10 Å", "unpaired_electrons_tried_in_either_method": [0], "starts": {"HSE06": 1, "r²SCAN": 7}, "largest_force_ev_per_angstrom": 0.021, "relaxed_positions_of_atoms_that_moved_over_0.15_angstrom": {"O1": [1.5, 2.62, 5.92], "O7": [2.8, 3.2, 3.53], "O29": [4.06, 9.2, 6.26], "O30": [2.08, -0.05, 6.29], "O32": [10.49, 0.95, 7.75], "O38": [0.4, 1.24, 4.08], "O51": [7.95, 0.37, 8.53], "O61": [1.76, 9.12, 8.42], "O65": [1.78, 0.37, 9.75], "O67": [9.88, 10.63, 5.44], "Sn74": [7.04, 2.02, 1.67], "Sn75": [8.49, 10.22, 6.82], "Sn86": [3.06, 10.56, 7.96]}}, {"charge": "+1", "unpaired_electrons": 1, "carriers": "on or beside the defect", "formation_energy_in_r2scan_ev": -3.23, "correction_included_in_hse06_ev": 0.13, "bonds_of_the_added_Mo": "O at 1.73, O at 1.86, O at 1.91, O at 1.98, O at 2.07 Å", "atoms_with_most_spin": [{"atom": "Mo105", "spin": 0.73}, {"atom": "O1", "spin": 0.11, "from_the_added_atom_angstrom": 1.9, "bonds": "Mo at 1.86, Sn at 1.99 Å"}], "unpaired_electrons_tried_in_either_method": [1], "starts": {"HSE06": 1, "r²SCAN": 8}, "largest_force_ev_per_angstrom": 0.023, "relaxed_positions_of_atoms_that_moved_over_0.15_angstrom": {"O1": [1.48, 2.62, 5.85], "O29": [4.11, 9.16, 6.22], "O30": [2.08, -0.09, 6.39]}}, {"charge": "0", "unpaired_electrons": 2, "carriers": "some spread over the cell", "bonds_of_the_added_Mo": "O at 1.73, O at 1.86, O at 1.91, O at 1.98, O at 2.07 Å", "atoms_with_most_spin": [{"atom": "Mo105", "spin": 0.75}, {"atom": "O1", "spin": 0.12, "from_the_added_atom_angstrom": 1.9, "bonds": "Mo at 1.86, Sn at 1.99 Å"}], "other_minima": [{"uncorrected_energy_over_this_in_hse06_ev": 0.2, "unpaired_electrons": 0}], "unpaired_electrons_tried_in_either_method": [0, 2], "starts": {"HSE06": 4, "r²SCAN": 11}, "largest_force_ev_per_angstrom": 0.017, "relaxed_positions_of_atoms_that_moved_over_0.15_angstrom": {"O1": [1.47, 2.63, 5.84], "O29": [4.09, 9.19, 6.26], "O30": [2.07, -0.09, 6.36]}}, {"charge": "−1", "unpaired_electrons": 1, "carriers": "some spread over the cell", "bonds_of_the_added_Mo": "O at 1.73, O at 1.86, O at 1.91, O at 1.98, O at 2.06 Å", "atoms_with_most_spin": [{"atom": "Mo105", "spin": 0.74}, {"atom": "O1", "spin": 0.11, "from_the_added_atom_angstrom": 1.9, "bonds": "Mo at 1.86, Sn at 1.99 Å"}], "other_minima": [{"uncorrected_energy_over_this_in_hse06_ev": 0.61, "unpaired_electrons": 3}, {"uncorrected_energy_over_this_in_hse06_ev": 0.75, "unpaired_electrons": 3}], "unpaired_electrons_tried_in_either_method": [1, 3], "starts": {"HSE06": 4, "r²SCAN": 12}, "largest_force_ev_per_angstrom": 0.014, "relaxed_positions_of_atoms_that_moved_over_0.15_angstrom": {"O1": [1.46, 2.63, 5.83], "O29": [4.07, 9.2, 6.29], "O30": [2.06, -0.09, 6.34]}}]}